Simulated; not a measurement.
{"formula": "Sc7Mg2", "space_group": "P-31m", "property": "optical response and colour of a metal", "method": {"name": "r²SCAN", "program": "dft", "known_error": "In our tests on 21 metals, its reflectance near 633 nm missed the measured one by 4 percentage points in the median, but by 19 to 28 in copper, TiN and AuAl₂, and in an earlier test by 38 in VN."}, "notes": ["The spectrum is that of independent particles, without local fields or spin–orbit coupling. The free electrons' damping isn't calculated, but taken as 0.1 eV. The transitions between bands are smeared by 0.1 eV, and their lifetimes, which would smooth peaks and dips, are left out.", "A reflectance is a flat surface's at normal incidence, and the colour is that of its mirror reflection in daylight. They and ε are means over polarisations. The film is free-standing and has that mean ε, and the sunlight is AM1.5G. The sphere is far smaller than the wavelength, and a value for a range is a mean over photon energy.", "These are the figures of the magnetic order that is given, and can change much with that order. The plasma energy and colour can be far off if the moments are false.", "The lowest plasmon is taken as the first energy at which ε₁ rises through zero with an ε₂ under 2, or under 5 if that zero is sharp. The strongest peak of energy loss can lie far higher. Over 8 eV ε₁ often grazes zero, so the plasmon can be many eV wide, and another zero could have counted. Its energy hasn't been tested against measurement.", "The remaining notes are on the crystal's structure and ground state.", "r²SCAN can give a metal moments that are too large, or that the real one lacks, and can choose the wrong order."], "structure": {"cell": {"a": 5.653, "c": 8.027}, "sites": [["Sc", "1a", 0, 0, 0], ["Sc", "6k", 0.3313, 0, 0.338], ["Mg", "2c", "1/3", "2/3", 0]], "relaxed_in": "r²SCAN", "starting_structure": "a calculated one from the Alexandria database"}, "values": {"unscreened_plasma_energy_of_free_electrons_eV": 1.86, "least_unscreened_plasma_energy_over_polarisations_eV": 1.57, "polarisation_of_plasmon_and_onset": "across c", "lowest_plasmon_eV": 12.41, "interband_onset_eV": null, "reflectance_percent": {"450 nm": 52, "550 nm": 54, "633 nm": 56, "650 nm": 56}, "permittivity_at_633_nm": {"ε1": -4.5, "ε2": 15}, "interband_ε2": {"0.5 eV": 62, "0.75 eV": 48, "1 eV": 47, "1.25 eV": 29, "1.5 eV": 21, "2 eV": 14, "3 eV": 9.2, "5 eV": 3.7}, "plasmonic_quality_−ε1/ε2_at_633_nm": 0.31, "colour_CIELAB": {"L*": 79, "a*": 0, "b*": 2, "C*": 2}, "sunlight_absorbed_by_an_opaque_piece_percent": 40, "daylight_through_a_10_nm_film_percent": 31, "width_of_hyperbolic_range_eV": 0.0, "absorption_of_a_small_sphere_in_water_um2_per_um3": {"400 to 700 nm": 23, "700 to 1350 nm": 5.7}, "mean_interband_ε2_from_800_to_2500_nm": 40}, "ground_state": {"method": "r²SCAN", "program": "dft", "energy_above_hull_meV_per_atom": 66, "magnetic_order": "ferrimagnetic"}, "notes_on_the_results": {"notes": ["The free electrons' plasma energy is 1.86 eV (2.0 across c and 1.6 along c). The plasmon is given for light polarised across c, where the crystal conducts best. That polarisation's ε₁ first rises through zero at 0.69 eV, but with an ε₂ of 51 that is too damped to count as a plasmon. The lowest zero that is sharp, or has little loss, is the plasmon at 12.41 eV.", "Up to 8 eV, the mean ε₂ of the transitions between bands has a local peak of 7.9 at 5.7 eV. For light polarised across c, the ε₂ of the transitions between bands is already over 1 at 0.3 eV, the lowest energy that is looked at, so no onset is given. A clear window, in which it stays under 1 just above the plasmon, is looked for only where the plasmon lies under 5 eV.", "Between 0.5 and 5 eV, a small sphere of it in water absorbs with its most prominent peak at 4.80 eV, where its cross-section for each volume is 103 μm² per μm³ and ε is −1.7 + 3.8i for the polarisation that absorbs most. The sphere's plasmon needs ε₁ near −3.5 and a small ε₂.", "From 0.3 eV, the lowest energy that is looked at, to 0.69 eV, ε₁ is negative for one polarisation and positive for another, and that is the widest of several such stretches. But to count as hyperbolic it has to be larger in size than ε₂ in both, and no such range is 0.05 eV wide. Within that stretch it comes nearest at 0.32 eV, where ε is −35 + 108i across c and 16 + 94i along c."]}, "run_times": {"this_property": ["r²SCAN single point with independent-particle optics (9 atoms, 375 k-points, 149 bands, k·p interpolation between the k-points, spin-polarised): 58 s on 16 vCPUs (AMD EPYC)."]}}